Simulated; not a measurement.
{"formula": "Ge3As2P", "space_group": "C2/m", "property": "band gap", "method": {"name": "HSE06, without phonons or spin–orbit coupling, but for the values that name the coupling", "program": "dft", "known_error": "In our tests on 150 semiconductors to which it gave 1 to 4 eV, HSE06 missed the measured gap by 0.3 eV on average, and was up to about 1 eV too narrow in ionic ones."}, "notes": ["Coordinates of k are in the reciprocal axes of the conventional cell."], "structure": {"cell": {"a": 15.944, "b": 3.728, "c": 9.529, "beta": 103.16}, "sites": [["Ge", "4i", 0.0679, 0, 0.092], ["Ge", "4i", 0.2611, 0, 0.715], ["Ge", "4i", 0.3711, 0, 0.5727], ["As", "4i", 0.033, 0, 0.3334], ["As", "4i", 0.34, 0, 0.309], ["P", "4i", 0.348, 0, 0.9483]], "relaxed_in": "r²SCAN+rVV10", "starting_structure": "a calculated one from the Open Quantum Materials Database"}, "values": {"band_gap_eV": 1.16, "gap_type": "direct", "valence_top_at": "zone-boundary point k = (1, 0, −0.5)", "conduction_bottom_at": "zone-boundary point k = (1, 0, −0.5)", "least_direct_gap_eV": 1.16, "band_gap_with_spin_orbit_eV": 1.15}, "ground_state": {"method": "r²SCAN+rVV10", "program": "dft", "energy_above_hull_meV_per_atom": 3, "band_gap_eV": 0.86, "magnetic_order": "none"}, "notes_on_the_results": {"notes": ["The gap with spin–orbit coupling is HSE06's, less the 0.01 eV that the coupling takes from the gap in r²SCAN on this structure."]}, "run_times": {"this_property": ["HSE06 single point with band energies (12 atoms, 60 k-points, bands at 5 k-points): 27 s on 16 vCPUs (AMD EPYC).", "r²SCAN single point, 2 runs (12 atoms): 5 s (36 k-points) and 17 s (144 k-points) on 4 vCPUs (AMD EPYC).", "r²SCAN single point with band energies (12 atoms, 96 k-points, bands at 140 k-points): 13 s on 16 vCPUs (AMD EPYC).", "r²SCAN single point with band energies, 2 runs (12 atoms, 96 k-points): 19 s (bands at 31 k-points) and 20 s (bands at 25 k-points) on 4 vCPUs (AMD EPYC).", "r²SCAN+SOC single point with band energies (12 atoms, 60 k-points, with a search for the band edges over many further k-points): 17 s on 16 vCPUs (AMD EPYC).", "Together these used 19 vCPU-minutes.", "Of these, the runs added for a study of the band edges with spin–orbit coupling (methods run: r²SCAN, r²SCAN+SOC) used 12 vCPU-minutes.", "A calculation may also rest on runs that weren't added for it."]}}